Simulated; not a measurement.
{"series": "MoO2Br2* → MoOBr2* + O* on Mo(321)", "what_changes": "the layer that covers the face", "about": "These values are gathered from the members' own records, and the series may have further members that aren't given here. A pair of members is compared in the methods that have both. The methods disagree on it if two put it in opposite orders, each by more than any stated margin, and it's otherwise too close to tell if one is within that margin. Signs are counted likewise. A percentage is null where the mean size is within the margin. Agreement between methods doesn't show that they're right.", "quantities": [{"quantity": "the top above the free molecule, in eV", "methods_and_checks": ["Plane-wave PAW DFT. rev-vdW-DF2 made the structures and vibrations, from starts that learned potentials proposed, and r²SCAN+rVV10, optB88-vdW and RPBE are single points on those structures. optB88-vdW is close kin to rev-vdW-DF2, so their agreement shows little. RPBE has no dispersion, so it binds large fragments too weakly, to the slab and to each other. A star marks what is adsorbed. Energies are electronic, with no zero-point energy unless they say so. PET-MAD ran with D3 dispersion. A covered cell keeps its whole layer, and no barrier to getting through that is counted. Against 15 barriers of small molecules on Ru, Rh, Ir and NiAl, derived from measurements (three are those of functionals that match molecular beams, one of them RPBE), the mean absolute error was 0.41 eV (46% of the mean size) in rev-vdW-DF2, 0.50 (55%) in r²SCAN+rVV10, 0.35 (39%) in optB88-vdW and 0.16 (18%) in RPBE. On average rev-vdW-DF2 put the 7 from the gas 0.56 eV (77%) too low, the 5 splittings on the surface 0.29 eV (31%) too low and the 3 recombinations 0.28 eV (22%) too high. In rev-vdW-DF2, 29 differences between them of over 0.2 eV (0.87 on average) were 58% off, and 86% had the right sign. So rev-vdW-DF2 missed our pass mark (0.2 eV and 25%, with differences under 50% off and 85% right in sign). RPBE met it. Trends between faces are barely tested. No measured case had a halogen, a precursor or a large ligand, or was on Mo or a silicide. That check is of clean faces. Among spectators only two values were checked, water's binding among O on Ru and CO's barrier to burning among O on Rh (with 0.44 of a layer, against the measured 0.5), and the mean absolute error was 0.18 eV (20% of the mean size) in rev-vdW-DF2, 0.33 (37%) in r²SCAN+rVV10, 0.18 (21%) in optB88-vdW and 0.27 (30%) in RPBE. These are too few for a pass."], "members": [{"member": "none", "rev-vdW-DF2": -6.25, "r²SCAN+rVV10": -6.97, "optB88-vdW": -6.16, "RPBE": -4.19}, {"member": "Al*, 6 in the cell, or 5.4 a nm²", "note": "Its own record lists doubts.", "rev-vdW-DF2": -5.08, "r²SCAN+rVV10": -5.42, "optB88-vdW": -5.19, "RPBE": -2.99}, {"member": "Si*, 6 in the cell, or 5.4 a nm²", "note": "Its own record lists doubts.", "rev-vdW-DF2": -3.71, "r²SCAN+rVV10": -4.11, "optB88-vdW": -3.69, "RPBE": -1.57}, {"member": "Br*, 7 in the cell, or 6.3 a nm²", "note": "Its own record lists doubts. ", "rev-vdW-DF2": -3.09, "r²SCAN+rVV10": -3.57, "optB88-vdW": -2.89, "RPBE": -0.22}, {"member": "CH3*, 8 in the cell, or 7.2 a nm²", "note": "Its own record lists doubts. ", "rev-vdW-DF2": -2.73, "r²SCAN+rVV10": -3.26, "optB88-vdW": -2.52, "RPBE": 0.36}, {"member": "CO*, 8 in the cell, or 7.2 a nm²", "note": "Its own record lists doubts. ", "rev-vdW-DF2": -3.96, "r²SCAN+rVV10": -4.39, "optB88-vdW": -4.01, "RPBE": -1.79}, {"member": "H*, 12 in the cell, or 10.8 a nm²", "note": "Its own record lists doubts.", "rev-vdW-DF2": -4.52, "r²SCAN+rVV10": -5.06, "optB88-vdW": -4.29, "RPBE": -2.16}, {"member": "O*, 12 in the cell, or 10.8 a nm²", "note": "Its own record lists doubts. ", "r²SCAN+rVV10": -2.76, "optB88-vdW": -2.24, "RPBE": -0.18}, {"member": "NH*, 14 in the cell, or 12.6 a nm²", "note": "On the lowest proposed path DFT found no saddle, and its start relaxed straight to the products. Its own record lists doubts.", "r²SCAN+rVV10": -3.4, "optB88-vdW": -3.08, "RPBE": -1.44}, {"member": "B*, 18 in the cell, or 16.2 a nm²", "note": "Its own record lists doubts. ", "r²SCAN+rVV10": -2.78, "optB88-vdW": -2.52, "RPBE": -0.5}]}]}